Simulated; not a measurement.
{"formula": "VAg2Au8", "space_group": "P-1", "property": "Bader charges", "method": {"name": "r²SCAN, with Bader's analysis of the density", "program": "our DFT code", "known_error": "In our tests on over 100 crystals, our DFT code's and VASP's mean charges of an element differed by 0.01 e in the median, and by about 0.3 e at most, in perchlorates, where our DFT code's match a calculation with all the electrons."}, "notes": ["Sites are numbered by element in the order of the structure's list, and are given only where an element's atoms differ by 0.05 e or more.", "A Bader charge is not an oxidation state: in a salt it's usually smaller, and in an alloy it also counts how the atoms share the space.", "Our own script averages the atoms' charges, and gives any maximum of the density on a bond between two like atoms of a non-metal or metalloid to those atoms.", "Electrons between the atoms, as in an electride, count as an atom's unless the density has a maximum there.", "The values leave out spin–orbit coupling.", "The remaining notes are on the crystal's structure and ground state.", "r²SCAN can give a metal moments that are too large, or that the real one lacks, and can choose the wrong order."], "values": {"mean_charges_e": {"V": 1.24, "Ag": 0.24, "Au": -0.21}, "charges_of_unlike_sites_e": {"Au1": -0.27, "Au2": -0.21, "Au3": -0.09, "Au4": -0.28}, "mean_basin_volumes_Å3": {"V": 11.0, "Ag": 15.4, "Au": 18.6}}, "structure": {"cell": {"a": 5.001, "b": 5.016, "c": 7.723, "alpha": 95.97, "beta": 91.7, "gamma": 98.61}, "sites": [["V", "1a", 0, 0, 0], ["Ag", "2i", 0.3678, 0.1866, 0.7258], ["Au", "2i", 0.0845, 0.5432, 0.1758], ["Au", "2i", 0.1709, 0.0876, 0.3559], ["Au", "2i", 0.2751, 0.6376, 0.5414], ["Au", "2i", 0.4588, 0.7382, 0.9104]], "relaxed_in": "r²SCAN", "starting_structure": "a calculated one from the Alexandria database"}, "ground_state": {"method": "r²SCAN", "program": "our DFT code", "energy_above_hull_meV_per_atom": 32, "magnetic_order": "antiferromagnetic"}, "run_times": {"this_property": ["Our DFT code, r²SCAN single point with Bader charges (22 atoms, 270 k-points, spin-polarised): 4.6 min on 16 vCPUs (Intel Xeon)."]}}